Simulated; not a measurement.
{"formula": "NiCo5Te8", "space_group": "F-43m", "property": "magnetocrystalline anisotropy and orbital moments", "method": {"name": "r²SCAN with spin–orbit coupling, by second variation with a local stand-in for r²SCAN's exchange–correlation kernel in the spins' response", "program": "dft", "known_error": "We haven't tested its orbital moments against measurements."}, "notes": ["Orbital moments are means over a site's atoms, within atomic spheres, in second variation, and positive where parallel to the atom's spin.", "The finest k-mesh has 125 points, with 165 empty bands and a smearing of 0.1 eV.", "An element's sites are numbered as they come in the structure.", "The remaining notes are on the crystal's structure and ground state.", "r²SCAN can give a metal moments that are too large, or that the real one lacks, and can choose the wrong order.", "r²SCAN puts the magnetic metals Cr, Fe and Co too low in energy beside many of their compounds, so this crystal's energy above the hull may be too high."], "values": {"anisotropy_constant_MJ_per_m3": null, "spin_magnetisation_T": 0.06, "orbital_moments_μB": {"spins along a": {"Ni": 0.014, "Co1": 0.147, "Te1": 0.003}}}, "structure": {"cell": {"a": 10.603}, "sites": [["Ni", "4a", 0, 0, 0], ["Co", "4c", 0.25, 0.25, 0.25], ["Co", "16e", 0.6256, 0.6256, 0.6256], ["Te", "16e", 0.385, 0.385, 0.385], ["Te", "16e", 0.8658, 0.8658, 0.8658]], "relaxed_in": "r²SCAN", "starting_structure": "a guess, made by putting other elements into another crystal's structure, and relaxing or resizing it with learned potentials"}, "ground_state": {"method": "r²SCAN", "program": "dft", "energy_above_hull_meV_per_atom": 34, "magnetic_order": "ferromagnetic"}, "notes_on_the_results": {"notes": ["Spin–orbit coupling is added to the collinear state by second variation. In r²SCAN the spin moments within atomic spheres are Ni −0.11, Co1 1.62 μB.", "The crystal and its order are cubic, so to second order in the coupling no direction is favoured. The fourth-order constant that is left isn't calculated. In a metal it is usually some hundredths of a MJ/m³, but can be much more where an atom has a large orbital moment."]}, "run_times": {"this_property": ["r²SCAN single point with force-theorem magnetic anisotropy (14 atoms, 5×5×5 k-mesh, spin-polarised): 4.7 min on 4 vCPUs (Intel Xeon)."]}}